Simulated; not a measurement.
{"formula": "PbB4O7", "space_group": "Pmn2_1", "property": "point defect", "of": {"defect": "O vacancy", "site": ["O", "2a", 0, 0.7641, 0.3852]}, "method": {"name": "r²SCAN supercell at one k-point, searched from several starting structures in PBEsol, corrected for its size, and set against HSE06's band edges", "program": "VASP 6.6.1, with our DFT code for the band edges and the permittivity, and pydefect 0.10.1 for the correction", "known_error": "Seven anion vacancies' levels were 0.6 eV from measured ones on average; formation energies were 0.5 eV off for Schottky and Frenkel pairs, nearly all in halides, and a like calculation of neutral oxygen vacancies was 0.8 eV off."}, "notes": ["In such a compound of Pb, HSE06's gap may be too wide as well as too narrow, and the levels' depths err with it. The edges' error also passes into the formation energies of charged states, and of those with a shallow or localised carrier.", "The remaining notes are on the crystal's structure and ground state.", "The gap in r²SCAN is typically 20 to 30% too narrow, by our tests.", "With spin–orbit coupling a gap in r²SCAN is usually too narrow, so it needn't be nearer the real one than the gap without."], "caution": "Some of these results are doubtful; see the notes after them.", "structure": {"cell": {"a": 10.858, "b": 4.46, "c": 4.249}, "sites": [["Pb", "2a", 0, 0.1962, 0], ["B", "4b", 0.1221, 0.6741, 0.4926], ["B", "4b", 0.2485, 0.8233, 0.9653], ["O", "2a", 0, 0.7641, 0.3852], ["O", "4b", 0.1367, 0.7304, 0.8245], ["O", "4b", 0.1446, 0.3609, 0.419], ["O", "4b", 0.2194, 0.872, 0.3197]], "relaxed_in": "r²SCAN", "starting_structure": "a measured one from the Crystallography Open Database"}, "values": {"host_band_gap_eV": 5.63, "stable_charges": [2, 0], "further_charges_may_be_stable": true, "transition_levels": [{"charges": "+2/0", "above_valence_band_eV": 3.59, "below_conduction_band_eV": 2.03}], "formation_energy_with_fermi_level_at_valence_band_top_eV": {"+2": -3.89, "+1": 0.06, "0": 3.3}, "formation_energy_with_fermi_level_in_mid_gap_eV": 1.74, "growth_for_these_energies": {"favours_the_defect": "most", "chemical_potentials_from_elements_at_0_K_eV": {"O": -3.65}, "in_equilibrium_with": ["elemental Pb", "solid B₂O₃ from the Materials Project"]}, "opposite_growth": {"chemical_potentials_from_elements_at_0_K_eV": {"O": -1.1}, "in_equilibrium_with": ["O₂ gas at 1000 K and 1 bar"], "adds_to_formation_energy_eV": 2.55}, "capture_of_a_carrier": {"charge_before": 0, "captures": "hole", "zero_phonon_line_eV": 3.24, "relaxation_energy_eV": 2.65, "mean_phonon_energy_meV": 78, "huang_rhys_factor": 34.1, "classical_barrier_to_nonradiative_capture_eV": 0.03, "emission_peak_if_radiative_eV": null, "emission_width_at_300_K_eV": null}}, "ground_state": {"method": "r²SCAN", "program": "our DFT code", "energy_above_hull_meV_per_atom": 0, "magnetic_order": "none"}, "notes_on_the_results": {"notes": ["Charges from +2 to 0 were calculated, in a supercell of 120 atoms whose images lie 9.6 Å apart. There, at one mean-value k-point, away from Γ, VASP relaxed nine defect structures with PBEsol, and then, with r²SCAN, the best at each charge that the defect held. A relaxation stops, often at its first step in the second functional, once it is predicted to gain under 4 meV more in the first or 8 meV in the second, and that gain is counted. One that runs out of steps may have up to 50 meV left. The size correction (after Kumagai and Oba) uses a static permittivity of 12 to 22 by axis. Of three sites it is on the one that is lowest at a charge of +2, by 0.09 and 0.28 eV in PBEsol. Its other charges were started only there, and on another site its levels may differ. Of the four sites that O has, only three were calculated.", "Aligned by the mean electrostatic potential, HSE06's valence-band top lies 0.65 eV below r²SCAN's, and its conduction-band bottom 0.17 eV above r²SCAN's, whose gap is 4.80 eV with the supercell's settings. These values leave out spin–orbit coupling, which narrows the ground state's gap by 0.58 eV. Unless it is said below, a deep level stays put while those edges move, so its depth changes by that edge's shift.", "The level (+2/0) takes more than one electron at once (negative U), and there the charge +1 lies 0.35 eV higher.", "At a charge of +2, its 2 nearest B (at first 1.46 Å away) move about 0.5 Å outwards. At a charge of 0, its 2 nearest B (at first 1.46 Å away) move about 0.15 Å inwards.", "At a charge of 0 the defect can capture a hole from the valence-band top, which frees 3.24 eV. The atoms then move, by 3.2 amu^½ Å in mass-weighted distance, and give 2.65 eV to phonons, so the emission peaks at 0.58 eV. Of that relaxation, 0.37 eV is the correction for the cell's size, mostly for the ions' polarisation beyond it. The motion and its forces are only those within the cell. By the forces that set off that motion, the phonons' mean energy is 78 meV, and so the Huang–Rhys factor is 34. That makes the band 1.07 eV wide at half its height in the cold, and 1.12 eV at 300 K. The two states' parabolas cross 0.03 eV up, which is the classical barrier to capture without light. Any error in HSE06's gap passes into these energies. This capture is at the level (+1/0), 3.24 eV above the valence-band top and 2.39 eV below the conduction-band bottom. That isn't among the levels above, since the state at a charge of +1 misses being stable by 0.35 eV where it comes nearest. In that state, with one unpaired electron and 47% of the atoms' spin on two B, its 2 nearest B (at first 1.46 Å away) move about 0.25 Å outwards. Stiff modes rule the phonons' mean energy, so the Huang–Rhys factor is a lower bound. By these energies so much of what the capture frees goes to phonons that it would hardly give light, so its peak and width are only for information. The hole is taken from its band's edge, though by this method it first traps itself in this crystal, by 0.31 eV, which would lower the zero-phonon line by as much. In our tests in GaN, this method's emission peaks were 0.15 to 0.9 eV too low.", "No run was made at a negative charge, since the search stops where PBEsol shows no level of the defect's own for more electrons, so such a state isn't ruled out.", "O₂ is taken as no richer than at 1000 K and 1 bar, and all else is at 0 K. With the Fermi level less than 1.95 eV above the valence-band top its energy is below zero, so it would form until it had pushed the Fermi level back."]}, "run_times": {"this_property": ["Our DFT code, r²SCAN single point (24 atoms, 60 k-points): 11 s on 4 vCPUs (AMD EPYC).", "Our DFT code, HSE06 single point with band energies (24 atoms, 36 k-points, bands at 3 k-points): 42 s on 16 vCPUs (AMD EPYC).", "Our DFT code, r²SCAN single point with band energies (24 atoms, 147 k-points, bands at 4 k-points): 23 s on 4 vCPUs (Intel Xeon).", "Our DFT code, r²SCAN DFPT Γ-point phonons, permittivity and Born charges with their ground state (24 atoms, 60 k-points, further k-points of its own for the field's response): 50 s on 16 vCPUs (AMD EPYC).", "pydefect, finite-size charge corrections, 10 runs: 2 to 4 s each on 4 vCPUs (AMD EPYC), summing to 26 s.", "Its runs, timed or not, include those on the perfect crystal, and any on an element, but not those behind its hull of competing phases."]}}